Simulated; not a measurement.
{"film": "TiAl", "face": "γ-TiAl(110)", "precursor": "TiCpCl3", "co_reactants": ["Al(C2H5)3"], "abbreviations": {"CpH": "cyclopentadiene, C5H6", "Cp": "cyclopentadienyl, C5H5"}, "about": "A calculated cycle of thermal atomic layer deposition (ALD), in growth on one face of the film itself, so it says nothing of nucleation on another material. Its values are calculated, and use a measurement only where they say so. The precursor and the process may never have been tried, and volatility wasn't calculated. * marks an adsorbed species, (g) a gas and (s) a solid. Formulas show which atoms are joined, and no multiple bonds.", "caveat": "In rev-vdW-DF2's tests of this slab with Cl, CO and an adatom, a finer k-mesh than the energies' moved an energy of adsorption by up to 0.02 eV (1.3%), a wider cell (where the site was the same) by 0.02 eV (1.4%), and more held layers by 0.09 eV (6.0%), where the percentages are of those energies' mean size. The film is taken to be this form of the crystal, though it may grow in another, or be amorphous. The clean slab has no moment in rev-vdW-DF2, but r²SCAN+rVV10 has a magnetic state that is 5 meV an atom lower, which isn't used.", "series": ["Thermal ALD on γ-TiAl(110) with Al(C2H5)3, in which the metal's precursor changes", "Thermal ALD on γ-TiAl(110) from TiCpCl3, in which the co-reactant changes", "Thermal ALD from TiCpCl3 and Al(C2H5)3, in which the film or its face changes"], "conditions": "TiCpCl3 at 10 Pa for 2 s, then Al(C2H5)3 at 100 Pa for 10 s, each followed by 5 s in vacuum. Single Al(C2H5)3 units are in equilibrium with larger molecules, which are taken to land as such units with no barrier.", "method": {"slab": "The slab was cut from the crystal at rev-vdW-DF2's lattice (a = 2.808, c = 4.064 Å), and is 8.4 Å thick, with its lowest 57% of atoms held and Al outermost. Its indices are those of the usual four-atom cell, whose a is √2 times that one. In rev-vdW-DF2 it had the lowest surface energy, by only 1 to 3%, of 8 endings of 5 low-index faces that aren't polar, each in its smallest cell, at chemical potentials midway between those of the film's equilibria with its two neighbouring solids.", "dft": "Plane-wave PAW DFT in our DFT code. Each adsorbed fragment and each step was calculated alone on a slab about 11 to 14 Å wide. Learned potentials proposed poses and paths, and rev-vdW-DF2 gave the structures and the adsorbates' harmonic vibrations. r²SCAN+rVV10, optB88-vdW and RPBE are single points on those. optB88-vdW is close kin to rev-vdW-DF2, so their agreement shows little. RPBE has no dispersion, and can leave a molecule unbound on those structures, which acts as a false barrier to its landing, so its kinetics means little for bulky precursors. r²SCAN+rVV10 would make this slab a magnet, so for states with a moment it ran without spin, and rev-vdW-DF2's change with spin was added. ", "network": "The steps were listed by rule: the loss of each ligand, the scissions of small fragments, chosen transfers of H and of ligands, and the ways to volatile products. A step outside that list may be faster. A metal complex or silane that any of our cycles doses is taken only in the pose in which it lands, even where a step makes it on the face. Some have a form that is lower by 0.2 to about 2 eV, so such a step can be far too slow. A larger ligand breaks down only by the one or two routes that a rough search with the learned potential PET-MAD found easiest, and takes H in one order. That choice matters: for one Ru precursor, adding other cycles' carbon fragments cut the growth 7 to 600 times, and the precursor's own deposition thousands of times. The co-reactant by itself runs on all this cycle's steps, which depend on the precursor's ligands, so its own deposit, and whether growth counts as self-limited, can differ greatly between cycles on one face.", "rates": "Harmonic transition-state theory, on the adsorbates' own modes less a saddle's lowest, with those under 50 cm⁻¹ raised to that, and ideal gases with their full entropy. There's no tunnelling, and equivalent paths count once. Diffusion and a molecule's landing in its adsorbed state are assumed to have no barrier. An atom joins or leaves a solid, with no barrier, as a bare adatom. On a flat face a lone one usually lies well above the solid, so the last ligand may leave more easily at a real step or island. A metal atom can also do so with one of the face's O, as at a kink, and in a further run with one halogen. Either can give etching, which may or may not be real. Where DFT's layers of a compound film's own elements, or of Al or Zn, gather into islands, atoms also pass straight between those and the solids, which can speed etching as well as growth, though a step's values are a lone adatom's. Other atoms first have to leave theirs.", "simulation": "Our own mean-field rate equations, with 15 sites a nm² and nothing fitted to measurements, ran from the clean face for up to 100 cycles. Residues can go on building up for thousands, so even a growth that isn't marked as still changing may later fall, or stop. By-products never return, one with a metal, Si or B but no C or H leaves no faster than its vapour pressure in that functional allows (where it isn't also a reactant, and the calculated solids and 100 Pa of O2 can make it up; RPBE's is often many powers of ten above the others', and can give false etching), and the face keeps its structure. In a cycle, residues stay on top and block the face, and a solid that their chemical potentials favour is only noted. The precursor was also run by itself, on the steps that all its cycles on this face share, and once more with its metal's carbides, nitrides, oxides and phosphides free to grow and one atomic layer of the film within reach. Any carbon of its own can also become graphite, with no barrier, in a third such run, and in no other. In those three its own O, and its N except on a nitride, are crowded as its other fragments are. No other solid has a surface of its own, so the model can miss the growth of an oxide that ends a real window. The cycles ended sooner only where they repeated exactly, or were very slow to integrate. Any others are marked as still changing if their deposit varied by over 5% plus 0.005 atoms a nm² in the last 30, unless they swing. A swing's mean can depend on the time steps. The metal and each calculated compound of the film's two elements can grow, with no barrier to nucleation or to mixing, though a bare metal atom reaches a compound only through its pure solid, and one atomic layer of the earlier film can react in each cycle, or in the whole of a reactant's run by itself. Many windows rest on that depth. Bare foreign adatoms that are under 1e-20 a site name no solid, unless the face also holds islands of them, or bare carbon chains.", "crowding": "A fragment's binding weakens as in DFT's layers of it, or of one with the same two or more atoms other than H, and steeply beyond the densest, which a small cell can make too sharp for a large ligand. Any other, and NH3, is raised by the layer's spreading pressure times its van der Waals footprint, and if it's volatile by at most its binding. Any attraction in DFT's layers is left out, unless single atoms gather into islands. A gas with a calculated vapour pressure counts as volatile above 1e-4 Pa, a sharp switch that can itself start or stop the growth. Only this cycle's own layers lend their curves, so another cycle on this face may crowd the same fragment differently. A molecule that may lie on top of the layer takes almost no room, so one that evaporates slowly can pile up past a layer. A metal complex's saddle is raised as its reactants are, and any other by the mean of its two sides. There are no hydrogen bonds between unlike species, so NH3 and H2O are hindered too much. In 5678 of our rev-vdW-DF2 calculations of a fragment or a saddle in a layer of another, made after this rule was chosen, the mean rise was 0.52 eV, and 0.80 eV by this rule, whose mean error was 0.50 eV (77% of the rises' mean size). 40% of those layers were of O, CO, Cl or F, and 75% on pure metals. A full layer can jam, since a step's products need their whole size in it, which can give a false lack of growth. Growth can be very sensitive to those sizes: making one residue 7% smaller cut one cycle's a hundredfold, and giving fragments that differ only in H their own sizes, in place of one, moved some onsets by over 200 K, in several functionals alike. The model also assumes that H crowds only H, that bare metal atoms crowd only each other, that a co-reactant's own O, N, halogen, Si, B, Al or Zn species crowd only each other (but for O beside a halide or oxide precursor), and that all the rest crowd each other. In DFT's layers those groups do crowd each other. The assumption stands in for a real layer's defects and for reactions on top of it, so the groups' amounts can add up to more than a real face holds. One further run has a single group. Where a layer was calculated in two cells, and its lone fragment binds more strongly in the wider one than in the narrower, that gain is left out, as is any smaller repulsion."}, "checks_against_measurements": ["This model missed our pass mark against published processes (70% of each outcome right, and temperatures within 50 K, better than guessing their median and 75% in order). So did an earlier version, whose cases guided its changes. It ran at its own doses, on flat faces, and is fitted to no case, but wasn't built blind to any. Growth counted, self-limited or not, at any temperature that the paper tried, unless one foreign solid stayed favoured. The figures are rev-vdW-DF2's. Its new cases are too few for a pass. Of 6 processes that grew the metal, it grew it in 3, but all of those are just old cases with one more dose. In 6 that grew an oxide or a nitride, it grew no metal, but nothing else either. For 7 precursors, its temperatures of decomposition were a mean 219 K from the published ones (42% of the absolute temperature; +162 K with its sign), or 120 K (23%; +40 K) if their carbon can become graphite, against 85 K for guessing their median. Many of the published ones are only upper bounds, and one is disputed. On the old cases, which are no test of the changes, it grew the metal in 19 of the 24 that did (RPBE in 4, and rev-vdW-DF2 in 2 if every adsorbate crowds every other), and wrongly in 3 of the 11 that didn't. It was off by 78 K (16%; +58 K) in 18 lowest reported temperatures of growth, against 47 K for guessing, and by 267 K (50%; +255 K) in 8 of decomposition, or 126 K (24%; +37 K) with graphite, against 86 K. Temperatures outside 50 to 650 °C count as those ends, and without graphite 9 of the 15 precursors didn't decompose below 650 °C. Most of the processes that grew the metal burn the ligands of Ru, Rh or Ir, and none confirms the model's growth from a chloride, or of a silicide or an aluminide.", "Against the tabulated enthalpies of 26 whole reactions of 12 precursors (halides, carbonyls and RuO₄), for each molecule of precursor, the mean absolute error was 1.57 eV (47% of the mean size) in rev-vdW-DF2, 1.59 (47%) in r²SCAN+rVV10, 1.94 (57%) in optB88-vdW and 1.76 (52%) in RPBE. Every one was too far uphill in every method, so the methods' spread doesn't show this error. VASP repeated three of them in all but RPBE, and was a further 0.05 to 0.36 eV uphill (2% to 13% of the error). In rev-vdW-DF2, 93 differences between them of over 0.3 eV (5.1 on average) were 15% off, and 95% had the right sign. So rev-vdW-DF2 missed our pass mark (0.5 eV and 15%). For 3 that burn two precursors' ligands, the mean absolute error was 5.53 eV (8.9% of the mean size) in rev-vdW-DF2, 4.46 (7.1%) in r²SCAN+rVV10, 5.67 (9.1%) in optB88-vdW and 4.88 (7.8%) in RPBE. So rev-vdW-DF2 missed our pass mark (the same).", "Against 15 barriers of small molecules on Ru, Rh, Ir and NiAl, derived from measurements (three are those of functionals that match molecular beams, one of them RPBE), the mean absolute error was 0.41 eV (46% of the mean size) in rev-vdW-DF2, 0.50 (55%) in r²SCAN+rVV10, 0.35 (39%) in optB88-vdW and 0.16 (18%) in RPBE. On average rev-vdW-DF2 put the 7 from the gas 0.56 eV (77%) too low, the 5 splittings on the surface 0.29 eV (31%) too low and the 3 recombinations 0.28 eV (22%) too high. In rev-vdW-DF2, 29 differences between them of over 0.2 eV (0.87 on average) were 58% off, and 86% had the right sign. So rev-vdW-DF2 missed our pass mark (0.2 eV and 25%, with differences under 50% off and 85% right in sign). RPBE met it. Trends between faces are barely tested. No measured case had a halogen, a precursor or a large ligand, or was on Mo or a silicide.", "Against 9 binding energies of H, O and small molecules on Ru, Rh and Ir, derived from measurements, the mean absolute error was 0.33 eV (29% of the mean size) in rev-vdW-DF2, 0.49 (43%) in r²SCAN+rVV10, 0.33 (29%) in optB88-vdW and 0.29 (25%) in RPBE. In rev-vdW-DF2, all of them were too strong. RPBE's error is mostly that of NH₃ and two alkanes, which it binds too weakly or not at all. In rev-vdW-DF2, 7 differences between them of over 0.2 eV (0.61 on average) were 25% off, and 100% had the right sign. So rev-vdW-DF2 missed our pass mark (0.2 eV and 25%, with differences under 50% off and 85% right in sign). Trends between faces are barely tested. No measured case had a halogen, a precursor or a large ligand, or was on Mo or a compound."], "this_network": {"fragments": 73, "steps": {"with a saddle": 90, "with no saddle on their lowest proposed path": 3, "with an estimated top": 10, "dropped, since a fragment of theirs falls apart by itself": 2}, "layers": 13}, "how_steps_are_given": "Each functional's list is the reaction energy and the barrier (electronic, in eV), and log10 of the rate constant per second at 200, 300 and 400 °C. All are for the bare face, and count from reactants that lie apart, so crowding changes them. A rate is the constant times each reactant's coverage, and a landing's is for one site at its dose's pressure. The bonds and the prefactor are rev-vdW-DF2's, and the prefactor goes with the electronic barrier at 300 °C. The lists of fastest steps rank only scissions, chosen transfers and desorption, and not additions or most other reverse steps, which may be faster.", "cycle": {"simulation": "rev-vdW-DF2's at 400 °C", "outcome": "no growth of TiAl, with solid TiC favoured", "route": "A closed route for one unit of film, which doesn't run at any useful rate. It's pieced together from the commonest steps in any of that simulation's cycles, with a preference for taking up a co-reactant and for ordinary by-products.", "net": {"reaction": "TiCpCl3(g) + 3 Al(C2H5)3(g) → TiAl(s) + AlCp(g) + AlCl3(g) + 9 C2H4(g) + 9/2 H2(g)", "electronic energy, and free energy at 200, 300 and 400 °C with each gas at 1 bar, in eV": {"rev-vdW-DF2": [9.72, 1.28, -0.19, -1.65], "r²SCAN+rVV10": [11.04, 2.6, 1.13, -0.34], "optB88-vdW": [9.82, 1.38, -0.1, -1.56], "RPBE": [8.39, -0.05, -1.53, -2.99]}, "agreement": "The functionals disagree on the sign at 300 °C, where they differ by up to 2.66 eV, or 361% of its mean size.", "by_other_methods": {"about": "Enthalpy at 298 K, partly from measurement. The gases and the solid's free atoms are in each method, in Gaussians, with rev-vdW-DF2's vibrations. The atoms condense by their elements' measured enthalpies of sublimation (CRC Handbook, 2000), and a compound forms from its elements in rev-vdW-DF2. It has no spin–orbit coupling, whose lowering of a heavy atom would put deposition further downhill. No rate or simulation uses it. Against the tabulated enthalpies of 12 reductions of gaseous halides and oxides by H₂, the mean absolute error was 0.46 eV (20% of the mean size) in ωB97M-V, 0.55 (23%) in ωB97M(2) and 0.35 (15%) in CCSD(T). So ωB97M-V missed our pass mark (0.5 eV and 15%). On the 26 reactions by which the slabs' methods were checked, the mean absolute error was 0.72 eV (21% of the mean size) in ωB97M-V, 0.85 (25%) in ωB97M(2) and 0.32 (9.4%) in CCSD(T). On the 3 that burn ligands, the mean absolute error was 1.68 eV (2.7% of the mean size) in ωB97M-V, 1.68 (2.7%) in ωB97M(2) and 0.32 (2.1%) in CCSD(T) (on the 1 that gave a value). No scored case had Rh or Ir.", "enthalpy_at_25_°C_eV": {"CCSD(T)": 8.19, "ωB97M-V": 8.14, "ωB97M(2)": 8.66}}}, "doses": [{"dose": "TiCpCl3", "sum": "3 TiAl2(s) + TiCpCl3(g) → 4 TiAl(s) + AlCp(g) + AlCl3(g)", "steps": [{"step": "TiCpCl3(g) → TiCpCl3*", "rev-vdW-DF2": [-0.93, 0.0, 3.7, 3.7, 3.7], "r²SCAN+rVV10": [-0.9, 0.0, 3.7, 3.7, 3.7], "optB88-vdW": [-1.08, 0.0, 3.7, 3.7, 3.7], "RPBE": [-0.22, 0.0, 1.6, 1.4, 1.3]}, {"step": "TiCpCl3* → TiCpCl2* + Cl*", "note": "Its top isn't a converged saddle, but is held where a learned potential's was.", "rev-vdW-DF2": [-0.86, 0.16, 9.9, 10.2, 10.4], "r²SCAN+rVV10": [-0.91, 0.18, 9.7, 10.1, 10.3], "optB88-vdW": [-0.74, 0.17, 9.8, 10.2, 10.4], "RPBE": [-0.37, 0.37, 7.7, 8.4, 8.9], "log10_prefactor": 11.7}, {"step": "TiCpCl2* → TiCpCl* + Cl*", "rev-vdW-DF2": [0.2, 0.31, 9.8, 10.4, 10.8], "r²SCAN+rVV10": [0.21, 0.34, 9.4, 10.0, 10.5], "optB88-vdW": [0.22, 0.31, 9.8, 10.4, 10.8], "RPBE": [0.11, 0.27, 10.2, 10.7, 11.0], "bonds_at_the_saddle": "Ti–Cl 3.20 Å", "log10_prefactor": 13.0}, {"step": "TiCpCl* → TiCl* + (Cp)*", "rev-vdW-DF2": [1.46, 1.75, -4.9, -1.6, 0.6], "r²SCAN+rVV10": [1.66, 1.94, -6.9, -3.3, -0.8], "optB88-vdW": [1.4, 1.7, -4.4, -1.2, 1.0], "RPBE": [1.27, 1.64, -3.7, -0.7, 1.4], "bonds_at_the_saddle": "Ti–C 3.93 Å", "log10_prefactor": 13.8}, {"step": "TiAl2(s) → TiAl(s) + Al*", "times": "3", "reaction_energy_eV": {"rev-vdW-DF2": 0.72, "r²SCAN+rVV10": 0.83, "optB88-vdW": 0.69, "RPBE": 0.77}}, {"step": "Al* + (Cp)* → Al(Cp)*", "rev-vdW-DF2": [-0.85, 0.17, 10.7, 11.0, 11.2], "r²SCAN+rVV10": [-1.09, 0.19, 10.5, 10.8, 11.1], "optB88-vdW": [-0.81, 0.17, 10.7, 11.0, 11.2], "RPBE": [-1.01, 0.14, 11.1, 11.3, 11.5], "bonds_at_the_saddle": "Al–C 3.08 Å", "log10_prefactor": 12.5}, {"step": "Al(Cp)* → AlCp(g)", "rev-vdW-DF2": [2.02, 2.02, -4.6, -1.1, 1.4], "r²SCAN+rVV10": [2.45, 2.45, -9.1, -4.8, -1.8], "optB88-vdW": [1.95, 1.95, -3.8, -0.4, 1.9], "RPBE": [1.39, 1.39, 2.1, 4.5, 6.1], "log10_prefactor": 16.7}, {"step": "TiCl* → Ti* + Cl*", "rev-vdW-DF2": [0.88, 0.96, 2.1, 3.9, 5.1], "r²SCAN+rVV10": [1.01, 1.1, 0.6, 2.6, 4.0], "optB88-vdW": [0.9, 0.96, 2.1, 3.9, 5.1], "RPBE": [1.01, 1.03, 1.4, 3.3, 4.6], "bonds_at_the_saddle": "Ti–Cl 3.87 Å", "log10_prefactor": 12.3}, {"step": "Al* + Cl* → AlCl*", "rev-vdW-DF2": [-0.84, 0.09, 11.3, 11.5, 11.7], "r²SCAN+rVV10": [-1.01, 0.11, 11.2, 11.4, 11.6], "optB88-vdW": [-0.84, 0.08, 11.5, 11.6, 11.7], "RPBE": [-0.95, 0.09, 11.4, 11.5, 11.7], "bonds_at_the_saddle": "Al–Cl 3.69 Å", "log10_prefactor": 12.4}, {"step": "AlCl* + Cl* → AlCl2*", "rev-vdW-DF2": [-0.24, 0.08, 11.5, 11.6, 11.7], "r²SCAN+rVV10": [-0.27, 0.09, 11.4, 11.5, 11.7], "optB88-vdW": [-0.24, 0.07, 11.6, 11.7, 11.8], "RPBE": [-0.21, 0.09, 11.4, 11.6, 11.7], "bonds_at_the_saddle": "Al–Cl 3.42 Å", "log10_prefactor": 12.3}, {"step": "AlCl2* + Cl* → AlCl3*", "rev-vdW-DF2": [-0.16, 0.06, 11.6, 11.7, 11.8], "r²SCAN+rVV10": [-0.22, 0.06, 11.6, 11.7, 11.8], "optB88-vdW": [-0.18, 0.05, 11.6, 11.7, 11.8], "RPBE": [-0.14, 0.11, 11.0, 11.2, 11.4], "bonds_at_the_saddle": "Al–Cl 3.12 Å", "log10_prefactor": 12.2}, {"step": "AlCl3* → AlCl3(g)", "rev-vdW-DF2": [2.0, 2.0, -4.1, -0.6, 1.9], "r²SCAN+rVV10": [2.12, 2.12, -5.4, -1.6, 1.0], "optB88-vdW": [2.0, 2.0, -4.1, -0.5, 1.9], "RPBE": [1.22, 1.22, 4.2, 6.3, 7.7], "log10_prefactor": 17.0}, {"step": "Ti* → Ti(s)", "reaction_energy_eV": {"rev-vdW-DF2": -0.58, "r²SCAN+rVV10": -0.61, "optB88-vdW": -0.57, "RPBE": -0.46}}, {"step": "Ti(s) + Al* → TiAl(s)", "reaction_energy_eV": {"rev-vdW-DF2": -1.06, "r²SCAN+rVV10": -1.22, "optB88-vdW": -1.03, "RPBE": -1.1}}]}, {"dose": "Al(C2H5)3", "sum": "3 TiAl(s) + 3 Al(C2H5)3(g) → 3 TiAl2(s) + 9 C2H4(g) + 9/2 H2(g)", "steps": [{"step": "Al(C2H5)3(g) → Al(C2H5)3*", "times": "3", "rev-vdW-DF2": [-1.15, 0.0, 4.9, 4.8, 4.8], "r²SCAN+rVV10": [-1.34, 0.0, 4.9, 4.8, 4.8], "optB88-vdW": [-1.14, 0.0, 4.9, 4.8, 4.8], "RPBE": [0.12, 0.12, -3.0, -2.5, -2.2]}, {"step": "Al(C2H5)3* → Al(C2H5)* + 2 C2H5*, with no saddle by assumption", "times": "3", "note": "Many starts of Al(C2H5)3* fell apart as they relaxed on the learned potential PET-MAD, so the simulation lets it split and rejoin with no saddle, beside any path that has one. DFT didn't test that.", "reaction_energy_eV": {"rev-vdW-DF2": -0.31, "r²SCAN+rVV10": -0.2, "optB88-vdW": -0.34, "RPBE": -0.72}}, {"step": "Al(C2H5)* → Al* + C2H5*", "times": "3", "rev-vdW-DF2": [1.05, 1.17, 0.3, 2.4, 3.9], "r²SCAN+rVV10": [1.23, 1.34, -1.5, 0.9, 2.6], "optB88-vdW": [1.02, 1.17, 0.3, 2.4, 3.9], "RPBE": [1.11, 1.31, -1.2, 1.2, 2.9], "bonds_at_the_saddle": "Al–C 2.77 Å", "log10_prefactor": 12.7}, {"step": "C2H5* → C2H4* + H*", "times": "9", "rev-vdW-DF2": [0.22, 0.95, 3.5, 5.0, 6.1], "r²SCAN+rVV10": [0.14, 0.97, 3.3, 4.9, 6.0], "optB88-vdW": [0.35, 1.0, 2.9, 4.6, 5.7], "RPBE": [0.82, 1.17, 1.2, 3.1, 4.5], "bonds_at_the_saddle": "C–H 1.50 Å", "log10_prefactor": 13.4}, {"step": "C2H4* → C2H4(g)", "times": "9", "rev-vdW-DF2": [0.31, 0.31, 13.0, 13.1, 13.1], "r²SCAN+rVV10": [0.42, 0.42, 12.7, 13.1, 13.1], "optB88-vdW": [0.23, 0.23, 13.0, 13.1, 13.1], "RPBE": [-0.53, 0.0, 13.0, 13.1, 13.1], "log10_prefactor": 15.8}, {"step": "2 H* → H2*", "times": "9/2", "rev-vdW-DF2": [1.09, 1.64, -3.6, -0.4, 1.8], "r²SCAN+rVV10": [1.23, 1.78, -5.1, -1.7, 0.7], "optB88-vdW": [1.04, 1.61, -3.3, -0.1, 2.0], "RPBE": [0.81, 1.47, -1.8, 1.0, 3.1], "bonds_at_the_saddle": "H–H 0.78 Å", "log10_prefactor": 14.0}, {"step": "H2* → H2(g)", "times": "9/2", "rev-vdW-DF2": [0.05, 0.05, 11.7, 11.6, 11.5], "r²SCAN+rVV10": [0.04, 0.04, 11.8, 11.7, 11.6], "optB88-vdW": [0.06, 0.06, 11.6, 11.5, 11.5], "RPBE": [0.0, 0.0, 12.2, 12.0, 11.9], "log10_prefactor": 12.0}, {"step": "TiAl(s) + Al* → TiAl2(s)", "times": "3", "reaction_energy_eV": {"rev-vdW-DF2": -0.72, "r²SCAN+rVV10": -0.83, "optB88-vdW": -0.69, "RPBE": -0.77}}]}]}, "competing_reactions": {"fastest_steps_of_each_reactant_and_ligand": {"TiCpCl3*": [{"step": "TiCpCl3* + Al* → TiCpCl2* + AlCl*", "rev-vdW-DF2": [-1.7, 0.22, 10.2, 10.6, 10.9], "r²SCAN+rVV10": [-1.91, 0.23, 10.1, 10.5, 10.8], "optB88-vdW": [-1.58, 0.23, 10.1, 10.5, 10.8], "RPBE": [-1.32, 0.3, 9.4, 9.9, 10.3], "bonds_at_the_saddle": "Ti–Cl 2.45 Å, Cl–Al 2.62 Å", "log10_prefactor": 12.5}, {"step": "TiCpCl3* → TiCpCl2* + Cl*", "values": "as above"}, {"step": "TiCpCl3* → TiCpCl3(g)", "rev-vdW-DF2": [0.93, 0.93, 7.5, 9.1, 10.1], "r²SCAN+rVV10": [0.9, 0.9, 7.8, 9.3, 10.3], "optB88-vdW": [1.08, 1.08, 5.9, 7.8, 9.0], "RPBE": [0.22, 0.22, 13.0, 13.1, 13.1], "log10_prefactor": 17.2}], "Al(C2H5)3*": [{"step": "Al(C2H5)3* → Al(C2H5)* + 2 C2H5*", "note": "No minimum was found for Al(C2H5)2*, whose pieces stand for it.", "rev-vdW-DF2": [-0.31, 0.02, 12.5, 12.6, 12.6], "r²SCAN+rVV10": [-0.2, 0.03, 12.5, 12.5, 12.6], "optB88-vdW": [-0.34, 0.03, 12.5, 12.5, 12.6], "RPBE": [-0.72, 0.01, 12.7, 12.7, 12.7], "bonds_at_the_saddle": "Al–C 2.30 Å", "log10_prefactor": 12.8}, {"step": "Al(C2H5)3* → Al(C2H5)3(g)", "rev-vdW-DF2": [1.15, 1.15, 7.3, 9.3, 10.7], "r²SCAN+rVV10": [1.34, 1.34, 5.3, 7.6, 9.2], "optB88-vdW": [1.14, 1.14, 7.4, 9.4, 10.7], "RPBE": [-0.12, 0.0, 13.0, 13.1, 13.1], "log10_prefactor": 19.4}, {"step": "TiCpCl3* + Al(C2H5)3* → Al(C2H5)3Cl* + TiCpCl2*", "note": "Its top isn't a converged saddle, but is held where a learned potential's was.", "rev-vdW-DF2": [-0.84, 0.29, 7.4, 8.0, 8.4], "r²SCAN+rVV10": [-0.78, 0.4, 6.3, 7.0, 7.6], "optB88-vdW": [-0.87, 0.28, 7.6, 8.1, 8.5], "RPBE": [-0.7, 1.16, -1.8, 0.4, 1.9], "log10_prefactor": 10.6}], "(Cp)*": [{"step": "(Cp)* → cyclo[CCHCHCHCH]* + H*", "rev-vdW-DF2": [-0.07, 1.04, 3.3, 4.9, 6.0], "r²SCAN+rVV10": [-0.07, 1.05, 3.2, 4.9, 6.0], "optB88-vdW": [0.01, 1.12, 2.5, 4.2, 5.5], "RPBE": [0.5, 1.25, 1.1, 3.1, 4.5], "bonds_at_the_saddle": "C–H 1.56 Å", "log10_prefactor": 14.1}], "C2H5*": [{"step": "C2H5* → CH3CH* + H*", "rev-vdW-DF2": [-0.56, 0.71, 6.6, 7.6, 8.3], "r²SCAN+rVV10": [-0.65, 0.69, 6.7, 7.7, 8.4], "optB88-vdW": [-0.44, 0.87, 4.9, 6.2, 7.1], "RPBE": [-0.04, 1.2, 1.4, 3.3, 4.6], "bonds_at_the_saddle": "C–H 1.50 Å", "log10_prefactor": 13.8}, {"step": "C2H5* → C2H4* + H*", "values": "as above"}, {"step": "C2H5* → CH2* + CH3*", "rev-vdW-DF2": [-0.17, 1.17, 0.8, 2.8, 4.3], "r²SCAN+rVV10": [-0.24, 1.16, 1.0, 3.0, 4.4], "optB88-vdW": [-0.15, 1.25, 0.0, 2.2, 3.7], "RPBE": [0.09, 1.49, -2.6, 0.1, 1.9], "bonds_at_the_saddle": "C–C 2.05 Å", "log10_prefactor": 13.2}]}, "the_precursor_alone": {"about": "One dose and purge of the precursor on the clean face at 400 °C, in rev-vdW-DF2's simulation.", "gases_given_off_less_taken_up_per_nm2": {"TiCpCl3(g)": -2.9, "TiCl4(g)": 2.1, "H2(g)": 0.88, "AlCl(g)": 0.13, "AlCl3(g)": 0.033, "TiCl3(g)": 0.018, "AlCp(g)": 0.018}, "left_on_each_nm2": {"Ti(Cp)*": 1.1, "Al*": 0.27, "AlCl*": 0.25, "H*": 0.085, "C*": 0.064}, "one_of_its_routes": "3/2 TiAl(s) + TiCpCl3(g) → 3/4 TiAl2(s) + Ti(Cp)* + 3/4 TiCl4(g)", "steps": [{"step": "TiCpCl3(g) → TiCpCl3*", "values": "as above"}, {"step": "TiCpCl3* → TiCpCl2* + Cl*", "values": "as above"}, {"step": "TiCpCl2* → TiCpCl* + Cl*", "values": "as above"}, {"step": "TiCpCl* → Ti(Cp)* + Cl*", "rev-vdW-DF2": [0.23, 0.45, 8.3, 9.1, 9.7], "r²SCAN+rVV10": [0.34, 0.56, 7.2, 8.2, 8.9], "optB88-vdW": [0.22, 0.45, 8.3, 9.1, 9.7], "RPBE": [0.11, 0.43, 8.6, 9.4, 9.9], "bonds_at_the_saddle": "Ti–Cl 3.38 Å", "log10_prefactor": 13.1}, {"step": "TiAl(s) → Ti(s) + Al*", "times": "3/4", "reaction_energy_eV": {"rev-vdW-DF2": 1.06, "r²SCAN+rVV10": 1.22, "optB88-vdW": 1.03, "RPBE": 1.1}}, {"step": "Ti(s) → Ti*", "times": "3/4", "reaction_energy_eV": {"rev-vdW-DF2": 0.58, "r²SCAN+rVV10": 0.61, "optB88-vdW": 0.57, "RPBE": 0.46}}, {"step": "Ti* + Cl* → TiCl*", "times": "3/4", "rev-vdW-DF2": [-0.88, 0.07, 11.8, 11.9, 12.1], "r²SCAN+rVV10": [-1.01, 0.09, 11.7, 11.8, 11.9], "optB88-vdW": [-0.9, 0.06, 12.0, 12.1, 12.2], "RPBE": [-1.01, 0.02, 12.4, 12.4, 12.5], "bonds_at_the_saddle": "Ti–Cl 3.87 Å", "log10_prefactor": 12.6}, {"step": "TiCl* + Cl* → TiCl2*", "times": "3/4", "rev-vdW-DF2": [-0.8, 0.08, 11.2, 11.4, 11.5], "r²SCAN+rVV10": [-0.91, 0.12, 10.8, 11.1, 11.2], "optB88-vdW": [-0.79, 0.08, 11.2, 11.3, 11.4], "RPBE": [-0.68, 0.2, 9.9, 10.3, 10.6], "bonds_at_the_saddle": "Ti–Cl 3.34 Å", "log10_prefactor": 12.1}, {"step": "TiCl2* + Cl* → TiCl3*", "times": "3/4", "rev-vdW-DF2": [-0.34, 0.07, 11.7, 11.8, 11.9], "r²SCAN+rVV10": [-0.39, 0.08, 11.5, 11.7, 11.8], "optB88-vdW": [-0.33, 0.06, 11.8, 11.9, 12.0], "RPBE": [-0.25, 0.09, 11.4, 11.5, 11.7], "bonds_at_the_saddle": "Ti–Cl 3.30 Å", "log10_prefactor": 12.4}, {"step": "TiCl3* + Cl* → TiCl4*", "times": "3/4", "rev-vdW-DF2": [-0.47, 0.1, 11.3, 11.5, 11.6], "r²SCAN+rVV10": [-0.56, 0.1, 11.3, 11.5, 11.6], "optB88-vdW": [-0.48, 0.09, 11.4, 11.6, 11.7], "RPBE": [-0.31, 0.15, 10.7, 11.0, 11.2], "bonds_at_the_saddle": "Ti–Cl 4.13 Å", "log10_prefactor": 12.4}, {"step": "TiCl4* → TiCl4(g)", "times": "3/4", "rev-vdW-DF2": [2.45, 2.45, -7.9, -3.6, -0.5], "r²SCAN+rVV10": [2.63, 2.63, -9.9, -5.2, -1.9], "optB88-vdW": [2.5, 2.5, -8.4, -4.0, -0.9], "RPBE": [1.27, 1.27, 4.6, 6.8, 8.3], "log10_prefactor": 17.9}, {"step": "TiAl(s) + Al* → TiAl2(s)", "times": "3/4", "values": "as above"}]}, "by_thermodynamics": {"about": "Each reactant's most favourable overall reaction by itself or with the film, whatever its rate, among the calculated solids and this network's gases, by rev-vdW-DF2's free energy at 300 °C.", "TiCpCl3": {"reaction": "16 TiAl(s) + TiCpCl3(g) → 8 TiAl2(s) + 3/2 TiCl2(s) + 5/2 TiH2(s) + 5 TiC(s)", "electronic energy, and free energy at 200, 300 and 400 °C with each gas at 1 bar, in eV": {"rev-vdW-DF2": [-11.96, -10.65, -10.29, -9.93], "r²SCAN+rVV10": [-12.79, -11.48, -11.11, -10.76], "optB88-vdW": [-12.17, -10.86, -10.49, -10.13], "RPBE": [-7.57, -6.26, -5.89, -5.53]}, "agreement": "The functionals agree on the sign at 300 °C, where they differ by up to 5.22 eV, or 55% of its mean size."}, "Al(C2H5)3": {"reaction": "28 TiAl(s) + Al(C2H5)3(g) → 29/2 TiAl2(s) + 15/2 TiH2(s) + 6 TiC(s)", "electronic energy, and free energy at 200, 300 and 400 °C with each gas at 1 bar, in eV": {"rev-vdW-DF2": [-17.39, -15.99, -15.47, -14.96], "r²SCAN+rVV10": [-18.5, -17.09, -16.57, -16.07], "optB88-vdW": [-17.31, -15.91, -15.38, -14.88], "RPBE": [-11.81, -10.41, -9.89, -9.38]}, "agreement": "The functionals agree on the sign at 300 °C, where they differ by up to 6.68 eV, or 47% of its mean size."}}, "decomposition_in_the_gas": {"method": "Single points in Gaussian bases in our DFT code, on PBE0-D3(BJ) structures, for the single steps that a search with the learned potential OrbMol-v2 found likeliest. Saddles have transition-state theory's rates, and bonds that break without one a ceiling, from rejoining at every collision. The rates are for 10 Pa of the vapour in 100 Pa of N2, and are forward ones alone, so less is lost where the products rejoin. Surfaces, chains and routes of several steps aren't counted, and can be far faster. Against 5 measured rates of silanes' and aluminium alkyls' eliminations at high pressure, the rates were off by a mean factor of 18.1 in ωB97M-V, 19.8 in PBE0-D3(BJ) and 86.0 in r²SCAN-D4. As free-energy barriers, in ωB97M-V, 8 differences between them of over 0.2 eV (0.68 on average) were 29% off, and 100% had the right sign. So ωB97M-V missed our pass mark (tenfold, with differences under 50% off and 85% right in sign). No transition metal's rate was checked, nor the slowing at low pressure. These rates aren't in the simulation.", "TiCpCl3": {"fastest_at_400_°C": "TiCpCl3 → TiCl3 + Cp", "doubts": ["Some of these results are doubtful; see the notes after them."], "log10 of a ceiling on the calculated channels' forward rate per second at 200, 300 and 400 °C": {"ωB97M-V": [-12.3, -6.8, -3.0], "PBE0-D3(BJ)": [-13.6, -7.9, -3.9], "r²SCAN-D4": [-15.0, -9.1, -4.9], "ωB97M(2)": [-17.0, -10.7, -6.3], "CCSD(T)": [-16.8, -10.5, -6.1]}, "notes_on_the_results": {"doubts": ["ωB97M-V's energy of TiCpCl3 → TiCl3 + Cp is 40 kJ/mol below CCSD(T)'s 346 (both electronic), so the main value is unsure."]}}, "Al(C2H5)3": {"fastest_at_400_°C": "Al(C2H5)3 → AlH(C2H5)2 + C2H4", "log10 of the calculated channels' forward rate per second at 200, 300 and 400 °C": {"ωB97M-V": [-1.5, 1.0, 2.8], "PBE0-D3(BJ)": [-0.8, 1.6, 3.3], "r²SCAN-D4": [0.5, 2.6, 4.2], "ωB97M(2)": [-2.0, 0.6, 2.4], "CCSD(T)": [-1.8, 0.8, 2.6]}}}}, "simulated_growth": {"about": "Simulated every 25 °C. Growth is the metal's atoms a nm² in the last cycle, and counts from 0.15. It's unlimited, as in chemical vapour deposition, if it's over 30 or if a dose of the precursor by itself still deposits over a quarter as much after 200 to 1,900 s of it, on the shared steps, which lack any traps or routes that this cycle's add. That deposit may then still be changing, by tenfold or more. What one reactant deposits otherwise is named at about that share, and etching is a net loss of the metal. Such rates assume an endless supply of gas. Self-limited growth needn't be saturated, since the cycle may clear the residues that stop a reactant by itself. A window is where growth is self-limited, the metal's share of the deposit is within 9 at.% of the film's, the precursor doesn't go on depositing with its residues, and no foreign solid is named. One is named only if it's favoured at the end of every dose (in unlimited growth, of the precursor's), among the elements and the incomplete set of compounds, nearly all binary, that were calculated. The face also has to hold over one atom a nm² of each of its foreign elements, even if only in whole ligands, so a solid may be favoured within a window too. Of several, the one that gains most for each of its atoms is named, though another may be more stable. Where the cycles swing, and no solid passes that test in all of them, one that passes it in over half of them is named. All four functionals put every checked deposition from a halide, a carbonyl or RuO4 too far uphill, by about half of its enthalpy's mean size, so a lack of growth, or etching, may be false even where they agree.", "doubt": "The precursor's carbon has no sink in the model's main runs, so any that stays shuts the face, and limits the growth by assumption. A lack of deposition by the precursor alone, or a window's upper end, is therefore no sign that it's stable. In the other limit, if its carbon can also become graphite with no barrier, which may be too easy, the precursor alone first goes on depositing at 425 °C in rev-vdW-DF2. Only bare C atoms and chains become graphite, so any other fragments can jam the face, and delay that by over 100 K. Near or below the simulated amounts of C*, DFT's layers rebuild the face or react, so their saturation is unsure, and a real face may go on reacting.", "rev-vdW-DF2": {"outcomes": {"50 to 450 °C": "no growth of TiAl, with solid TiC favoured", "475 °C": "no growth of TiAl, with solid C favoured", "500 °C": "no growth of TiAl, with solid C favoured; the co-reactant by itself, from the clean face, goes on depositing its own metal", "525 °C": "the cycles deposit an excess of the co-reactant's metal, with solid C favoured; the co-reactant by itself, from the clean face, goes on depositing its own metal", "550 to 575 °C": "the equations couldn't be integrated", "600 to 650 °C": "the cycles deposit an excess of the co-reactant's metal, with solid C favoured; the co-reactant by itself, from the clean face, goes on depositing its own metal"}, "°C": [100, 150, 200, 250, 300, 350, 400], "Ti in a cycle": [0, 0, 0, 0, 0, 0, 0.0072], "Al in a cycle": [0, 0, 0, 0, 0, 0, 0.0051], "Ti from the precursor alone, with no sink for its carbon": [-0.015, -0.0075, -0.0096, -0.0082, 0, 0, 0.011], "Ti from the precursor alone, if its residues can form solids, and its carbon graphite, with no barrier": [-0.015, -0.0075, -0.0096, -0.0082, 0, 0, 0.021], "still_changing_in_the_last_cycle": "150 and 400 to 425 °C", "where_the_film_loses_almost_only_Al,_which_can't_last": "75 °C", "where_the_layer_swings_from_cycle_to_cycle_so_that_the_last_ones'_mean_is_given": "450 to 525 °C", "C left in broken ligands by its first dose": [0, 0, 0.029, 0.92, 4.5, 8.9], "at_400_°C_where_the_cycles_give_no_growth": {"left_on_each_nm2": {"C*": 4.5, "CCHCHC*": 2.8, "Al*": 0.28, "Ti(cyclo[CCHCHCHCH])*": 0.27}, "most_limiting_step": "None was confirmed. Making Ti(cyclo[CCHCHCHCH])* → Ti* + cyclo[CCHCHCHCH]* ten times faster both ways raises the growth a few cycles later from 0.0059 to 0.014, the most of 12 tried that pile up no residue, but that gain fades. Over the last 20 of 200 more cycles the mean growth is 1e-06 with that haste, and 7e-05 without. No other step was followed so long."}}, "r²SCAN+rVV10": {"outcomes": {"50 to 500 °C": "no growth of TiAl, with solid TiC favoured", "525 to 550 °C": "no growth of TiAl, with solid C favoured; the co-reactant by itself, from the clean face, goes on depositing its own metal", "575 to 650 °C": "the cycles deposit an excess of the co-reactant's metal, with solid C favoured; the co-reactant by itself, from the clean face, goes on depositing its own metal"}, "°C": [100, 150, 200, 250, 300, 350, 400], "Ti in a cycle": [0, 0, 0, 0, 0, 0, 0], "Al in a cycle": [0, 0, 0, 0, 0, 0, 0.0065], "Ti from the precursor alone, with no sink for its carbon": [-0.0073, -0.023, -0.0073, -0.0084, -0.0065, 0, 0], "Ti from the precursor alone, if its residues can form solids, and its carbon graphite, with no barrier": [-0.0073, -0.023, -0.0073, -0.0084, -0.0065, 0, 0], "still_changing_in_the_last_cycle": "450 °C", "where_the_layer_swings_from_cycle_to_cycle_so_that_the_last_ones'_mean_is_given": "475 to 550 °C", "C left in broken ligands by its first dose": [0, 0, 0], "at_400_°C_where_the_cycles_give_no_growth": {"most_limiting_step": "Ti(cyclo[CCHCHCHCH])* → Ti* + cyclo[CCHCHCHCH]*, in the dose and purge of Al(C2H5)3. Its barrier on the bare face is 2.40 eV. Made ten times faster both ways, it raises the growth a few cycles later from 0.0012 to 0.011, the most of 10 tried that pile up no residue. Over the last 20 of 200 more cycles the mean growth is 0.0053 with that haste, and 0.0011 without. It makes a bare adatom, which real growth may not need."}}, "optB88-vdW": {"outcomes": {"50 to 425 °C": "no growth of TiAl, with solid TiC favoured", "450 °C": "no growth of TiAl, with solid C favoured", "475 °C": "no growth of TiAl, with solid C favoured; the co-reactant by itself, from the clean face, goes on depositing its own metal", "500 to 650 °C": "the cycles deposit an excess of the co-reactant's metal, with solid C favoured; the co-reactant by itself, from the clean face, goes on depositing its own metal"}, "°C": [100, 150, 200, 250, 300, 350, 400], "Ti in a cycle": [0, 0, 0, 0, 0, 0.0067, 0], "Al in a cycle": [0, 0.014, 0.019, 0, 0, 0.012, 0], "Ti from the precursor alone, with no sink for its carbon": [-0.06, -0.012, -0.011, -0.0065, 0, 0, 0.021], "Ti from the precursor alone, if its residues can form solids, and its carbon graphite, with no barrier": [-0.06, -0.012, -0.011, -0.0065, 0, 0, 0.14], "still_changing_in_the_last_cycle": "200 to 225, 375 to 400, 450 and 525 °C", "where_the_layer_swings_from_cycle_to_cycle_so_that_the_last_ones'_mean_is_given": "475 °C", "C left in broken ligands by its first dose": [0, 0, 0, 0.054, 1.1, 3.9, 8.5], "at_400_°C_where_the_cycles_give_no_growth": {"left_on_each_nm2": {"C*": 8.4, "Al*": 2.7, "CCHCHC*": 1.5, "Al(C2H5)*": 0.71}}}, "RPBE": {"outcomes": {"50 to 350 °C": "no growth of TiAl, with solid TiC favoured", "375 °C": "no growth of TiAl, with solid TiC favoured; the co-reactant by itself, from the clean face, goes on depositing its own metal", "400 to 550 °C": "no growth of TiAl, with solid C favoured; the co-reactant by itself, from the clean face, goes on depositing its own metal", "575 to 650 °C": "the cycles deposit an excess of the co-reactant's metal, with solid C favoured; the co-reactant by itself, from the clean face, goes on depositing its own metal"}, "°C": [100, 150, 200, 250, 300, 350, 400], "Ti in a cycle": [0, 0, 0, 0, 0, 0, 0], "Al in a cycle": [0, 0, 0.011, 0.048, 0.047, 0, 0.06], "Ti from the precursor alone, with no sink for its carbon": [0, 0, 0, 0, 0, 0, 0], "Ti from the precursor alone, if its residues can form solids, and its carbon graphite, with no barrier": [0, 0, 0, 0, 0, 0, 0], "atoms from Al(C2H5)3 alone, in one dose after a long exposure of the clean face": [0, 0.0053, 0.02, 0, 0, 0.14, 0.22], "still_changing_in_the_last_cycle": "150 and 275 to 425 °C", "where_the_film_loses_almost_only_Al,_which_can't_last": "125 °C", "C left in broken ligands by its first dose": [0, 0, 0, 0, 0, 0, 0.018], "at_400_°C_where_the_cycles_give_no_growth": {"left_on_each_nm2": {"Al*": 18, "C*": 6.9, "Al(C2H5)*": 1.5, "C2*": 0.65}, "most_limiting_step": "The face is still slowly filling with C, of which the doses remove less than they bring."}}, "rev-vdW-DF2, if every adsorbate crowds every other": {"50 to 475 °C": "no growth of TiAl, with solid TiC favoured", "500 °C": "no growth of TiAl, with solid C favoured", "525 to 550 °C": "no growth of TiAl, with solid C favoured; the co-reactant by itself, from the clean face, goes on depositing its own metal", "575 to 600 °C": "the cycles deposit an excess of the co-reactant's metal, with solid C favoured; the co-reactant by itself, from the clean face, goes on depositing its own metal", "625 to 650 °C": "growth, off the film's composition, with solid C favoured; the co-reactant by itself, from the clean face, goes on depositing its own metal"}, "rev-vdW-DF2, if a metal atom can join or leave the film with one halogen, as at a kink": {"50 to 450 °C": "no growth of TiAl, with solid TiC favoured", "475 °C": "no growth of TiAl, with solid C favoured", "500 °C": "no growth of TiAl, with solid C favoured; the co-reactant by itself, from the clean face, goes on depositing its own metal", "525 °C": "the cycles deposit an excess of the co-reactant's metal, with solid C favoured; the co-reactant by itself, from the clean face, goes on depositing its own metal", "550 to 575 °C": "the equations couldn't be integrated", "600 to 650 °C": "the cycles deposit an excess of the co-reactant's metal, with solid C favoured; the co-reactant by itself, from the clean face, goes on depositing its own metal"}}, "one_simulated_cycle": {"about": "Cycle 100 of rev-vdW-DF2's simulation at 400 °C, on each nm². Only the largest amounts are given.", "doses": [{"dose": "TiCpCl3", "gases_given_off_less_taken_up": {}, "left_after_its_purge": {"C*": 4.5, "CCHCHC*": 2.8, "Al*": 0.28, "Ti(cyclo[CCHCHCHCH])*": 0.27, "Al(C2H5)*": 0.14}, "change_in_solids": {}}, {"dose": "Al(C2H5)3", "gases_given_off_less_taken_up": {"C2H4(g)": 0.013, "H2(g)": 0.01, "Al(C2H5)3(g)": -0.0051}, "left_after_its_purge": {"C*": 4.5, "CCHCHC*": 2.8, "Al*": 0.28, "Ti(cyclo[CCHCHCHCH])*": 0.27, "Al(C2H5)*": 0.15}, "change_in_solids": {}}]}, "simulated_window_up_to_400_°C": {"rev-vdW-DF2": "none", "r²SCAN+rVV10": "none", "optB88-vdW": "none", "RPBE": "none", "agreement": "No functional has one.", "rev-vdW-DF2, if every adsorbate crowds every other": "none", "rev-vdW-DF2, if a metal atom can join or leave the film with one halogen, as at a kink": "none"}}